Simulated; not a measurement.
{"material": "amorphous SiO₂/largely crystalline HfO₂ with an oxide layer of 50% La and 50% Y", "family": "dipole layers between amorphous silica and largely crystalline hafnia", "design": {"dopant": "Y", "codopant": "La", "share": 50}, "added_cations_1e14_per_cm2": {"La": 3.63, "Y": 3.63}, "method": "Learned potentials made this structure. NEP89 quenched the two films, and PET-MAD relaxed them, and then, with every mass set to 25 u, melted the middle of the stack at 5000 K, held it at 3200 K for 4.5 ps, cooled it to 1400 K in 9 ps and then to 100 K, and relaxed it. r²SCAN at 500 eV (PAW, Γ point, dipole correction) then relaxed it for up to 12 steps, towards 0.12 eV/Å. Atoms tagged 0 stayed where the potentials put them, and those tagged 2 moved as one body. The undoped stacks' and crystalline oxides' values were calculated beforehand in the DFT code, with the same PAW files. A threshold shift is the vacuum step of a blank, which is the same stack with a layer of HfO₂, less this stack's.", "check_against_measurements": "This method missed its check: for six elements, differences between mean shifts were 0.32 V off, where 0.25 was allowed and predicting no change gives 0.44. That supports a large change's direction, and not its size. The other quantities are unchecked. Measured with Y alone, in other stacks: −0.14 V for 0.1 nm of its oxide, and −0.22 V for 0.7 nm (Zheng et al., IEEE Transactions on Electron Devices, 2022).", "limits": "There is no silicon channel, gate metal or fixed charge, and the layer was put at the interface by hand. The potentials have no explicit long-range electrostatics. PET-MAD's energies favour large dipoles more than r²SCAN's do, so it probably exaggerates differences between layers. The slab's free faces can set its gap. The melt's height is fixed by an assumed volume for each oxide, which the added thickness mostly repeats.", "note": "This is one small glass. Its step scatters from glass to glass by 0.6 to 1.2 V, depending on the layer, so only the mean of many is a prediction. A state's shares are as the DFT code divides it among the atoms, and another division would give other shares.", "zero_of_the_shifts": "The blank only adds HfO₂ to HfO₂, which should shift nothing, yet its vacuum step lies 0.26 ± 0.05 V from that of the stack with no layer, for an unknown cause. So the zero of these shifts is unsure by about that much, and those from the blank were mostly more negative than the measured ones.", "threshold_shift_of_all_cells_V": {"mean": -0.47, "standard_error": 0.073, "cells": 127, "mean_from_the_stack_with_no_layer": -0.209}, "r2SCAN": {"vacuum_step_hafnia_less_silica_eV": -0.964, "slab_gap_eV": 4.202, "highest_filled_state_shares": {"O": 0.94, "Si": 0.0, "Hf": 0.01, "La": 0.01, "Y": 0.04}, "lowest_empty_state_shares": {"O": 0.52, "Si": 0.04, "Hf": 0.06, "La": 0.2, "Y": 0.18}, "threshold_shift_V": -0.497, "largest_force_left_eV_per_angstrom": 0.027, "dopants": {"La": {"effective_coordination_number": 6.0, "oxygen_bond_angstrom": 2.457, "share_of_its_oxygens_on_Si": 0.25, "share_of_its_oxygens_on_Hf": 0.7}, "Y": {"effective_coordination_number": 4.7, "oxygen_bond_angstrom": 2.212, "share_of_its_oxygens_on_Si": 0.28, "share_of_its_oxygens_on_Hf": 0.61}}, "Si_O_Si_bridges": 45, "oxygens_on_one_Si": 6, "O_O_bonds": 0}, "structure_from_the_learned_potentials": {"cell_angstrom": [10.5, 10.5, 29.0], "elements": "O Si O O O O O O O O O O O Si Si Si O O Si Si O O O O Si Si O Si Si O Si O Si O O O O Si O Si Si O O O Si O O O O O Si O O O O O O O Si O Si O Si O O Si Si Si Si O O O Hf O O Hf Hf O O O O O O O O O O O O Hf O O O Hf O Hf O O O O O O Hf O Hf O O Hf Hf Hf O O Hf O O O Hf Hf O O O O Hf O Hf Hf O Hf O Hf O Hf O O Hf Hf O O O Hf O O O Hf O O O La La La Y O O O Y O Y Y O O O O La O", "tags": "01100111000100001100110111110001100100111000001010010110000111100011001111121122222111212221111211212221112211212222112211212122112221122211121211111111111111111111", "positions_angstrom": [[9.02, 7.674, 5.911], [8.29, 7.366, 11.883], [3.113, 6.969, 10.677], [6.569, 7.898, 8.521], [5.704, 0.952, 7.563], [3.126, 8.358, 13.152], [7.22, 6.186, 12.31], [2.758, 1.943, 9.027], [7.184, 9.766, 5.973], [5.627, 4.313, 5.345], [6.888, 3.154, 7.23], [1.185, 2.798, 10.841], [9.786, 10.264, 5.871], [10.114, 6.482, 6.249], [3.222, 9.884, 6.191], [6.782, 3.162, 5.602], [4.261, 2.213, 17.036], [1.828, 6.163, 12.836], [4.653, 4.762, 6.611], [9.652, 3.538, 5.886], [5.626, 6.021, 10.195], [0.686, 6.356, 10.473], [3.261, 10.345, 7.743], [5.76, 2.587, 9.646], [5.842, 5.566, 11.713], [2.079, 6.272, 9.616], [1.857, 10.244, 10.203], [0.41, 6.019, 12.045], [9.175, 4.836, 8.508], [6.327, 1.685, 5.111], [5.993, 0.391, 6.039], [7.27, 9.941, 10.25], [5.876, 0.992, 13.408], [0.166, 2.249, 5.744], [3.303, 5.57, 6.186], [10.425, 4.504, 12.362], [5.41, 5.811, 7.577], [2.508, 6.942, 6.603], [5.063, 1.489, 12.069], [5.148, 2.795, 11.135], [7.78, 8.746, 9.243], [2.224, 7.022, 8.196], [3.272, 8.268, 6.111], [9.987, 6.098, 7.841], [8.67, 9.215, 6.402], [1.891, 0.118, 5.57], [8.409, 7.611, 10.284], [4.352, 3.371, 7.447], [7.376, 0.708, 12.776], [10.084, 5.055, 5.439], [0.534, 0.724, 6.274], [9.616, 4.212, 9.924], [1.067, 7.062, 5.892], [5.67, 2.038, 14.619], [5.973, 3.976, 11.901], [8.748, 9.251, 8.023], [8.274, 3.358, 5.03], [9.363, 3.619, 7.469], [5.638, 2.512, 8.036], [3.668, 3.417, 11.021], [7.92, 10.063, 11.773], [4.621, 6.242, 12.623], [10.17, 3.378, 11.19], [4.597, 10.316, 5.471], [0.81, 0.624, 7.903], [6.348, 6.304, 8.777], [2.48, 3.212, 9.948], [3.14, 7.003, 12.304], [2.168, 0.381, 8.793], [7.698, 5.417, 8.772], [9.466, 9.807, 11.615], [2.291, 4.683, 9.284], [0.341, 7.452, 17.931], [2.134, 3.328, 18.278], [5.914, 8.752, 18.125], [2.123, 0.824, 23.537], [2.24, 9.666, 19.678], [9.007, 8.637, 18.11], [3.872, 7.223, 23.969], [3.872, 10.03, 23.91], [7.37, 10.032, 23.917], [7.374, 1.973, 23.968], [3.872, 4.78, 23.915], [5.775, 1.274, 19.499], [7.381, 3.708, 20.361], [3.832, 5.79, 19.177], [9.112, 4.827, 21.961], [7.408, 9.116, 20.315], [9.121, 7.548, 22.154], [9.121, 0.826, 23.54], [5.621, 10.075, 21.956], [2.149, 8.193, 18.339], [9.092, 6.151, 17.639], [5.538, 9.77, 19.792], [0.371, 8.937, 20.275], [2.122, 6.074, 23.542], [0.242, 6.177, 19.745], [6.006, 3.781, 18.209], [9.111, 10.075, 21.956], [8.953, 1.385, 19.648], [7.37, 4.782, 23.923], [5.621, 4.826, 21.961], [5.623, 0.825, 23.541], [0.249, 2.53, 16.553], [5.591, 4.919, 19.808], [3.9, 8.763, 20.407], [3.872, 1.971, 23.967], [0.373, 3.411, 22.442], [0.267, 2.139, 18.602], [1.904, 4.942, 19.55], [2.12, 4.822, 21.959], [7.768, 4.346, 15.439], [3.874, 8.66, 22.439], [2.123, 2.296, 22.15], [5.622, 7.548, 22.156], [2.12, 10.071, 21.954], [2.134, 9.24, 14.851], [8.979, 5.079, 19.728], [0.37, 10.03, 23.907], [0.373, 7.223, 23.967], [5.862, 6.326, 16.581], [7.499, 1.055, 17.114], [0.373, 8.66, 22.438], [1.415, 5.742, 17.51], [7.372, 3.416, 22.445], [9.201, 9.904, 19.738], [7.374, 7.224, 23.97], [3.873, 3.411, 22.441], [0.349, 3.618, 20.218], [7.365, 2.248, 18.701], [0.374, 1.971, 23.966], [9.121, 6.077, 23.545], [5.624, 2.298, 22.156], [7.185, 6.175, 19.449], [7.289, 7.392, 17.546], [5.623, 6.076, 23.546], [9.122, 2.299, 22.154], [0.371, 4.781, 23.913], [0.821, 10.375, 13.903], [3.702, 2.032, 18.936], [1.895, 1.191, 19.564], [2.122, 7.545, 22.152], [3.97, 3.497, 20.322], [7.372, 8.665, 22.442], [5.42, 10.06, 14.032], [0.643, 8.393, 16.058], [7.478, 8.624, 12.559], [2.464, 2.786, 15.723], [5.09, 0.048, 16.403], [5.786, 7.796, 14.389], [0.61, 0.532, 11.816], [10.488, 0.168, 18.103], [3.861, 10.488, 18.602], [9.709, 6.985, 12.558], [5.769, 3.917, 15.97], [3.682, 4.714, 15.734], [9.548, 4.455, 16.324], [3.57, 6.56, 17.056], [7.517, 8.497, 15.834], [2.88, 0.388, 15.617], [3.886, 8.297, 15.745], [9.047, 3.596, 18.303], [9.317, 10.169, 16.124], [9.491, 2.064, 11.692]]}, "structure_after_r2SCAN": {"cell_angstrom": [10.5, 10.5, 29.0], "elements": "O Si O O O O O O O O O O O Si Si Si O O Si Si O O O O Si Si O Si Si O Si O Si O O O O Si O Si Si O O O Si O O O O O Si O O O O O O O Si O Si O Si O O Si Si Si Si O O O Hf O O Hf Hf O O O O O O O O O O O O Hf O O O Hf O Hf O O O O O O Hf O Hf O O Hf Hf Hf O O Hf O O O Hf Hf O O O O Hf O Hf Hf O Hf O Hf O Hf O O Hf Hf O O O Hf O O O Hf O O O La La La Y O O O Y O Y Y O O O O La O", "tags": "01100111000100001100110111110001100100111000001010010110000111100011001111121122222111212221111211212221112211212222112211212122112221122211121211111111111111111111", "positions_angstrom": [[9.02, 7.674, 5.911], [8.385, 7.45, 11.818], [3.193, 6.956, 10.626], [6.569, 7.898, 8.521], [5.704, 0.952, 7.563], [3.247, 8.548, 12.942], [7.296, 6.293, 12.278], [2.758, 1.951, 9.025], [7.184, 9.766, 5.973], [5.627, 4.313, 5.345], [6.888, 3.154, 7.23], [1.24, 2.88, 10.857], [9.786, 10.264, 5.871], [10.114, 6.482, 6.249], [3.222, 9.884, 6.191], [6.782, 3.162, 5.602], [4.816, 2.41, 16.842], [1.918, 6.337, 12.819], [4.653, 4.762, 6.611], [9.652, 3.538, 5.886], [5.649, 6.048, 10.196], [0.736, 6.435, 10.444], [3.261, 10.345, 7.743], [5.806, 2.637, 9.634], [5.902, 5.647, 11.716], [2.122, 6.28, 9.602], [1.896, 10.255, 10.209], [0.506, 6.164, 12.025], [9.175, 4.836, 8.508], [6.327, 1.685, 5.111], [5.993, 0.391, 6.039], [7.259, 9.962, 10.148], [6.034, 1.109, 13.243], [0.166, 2.249, 5.744], [3.303, 5.57, 6.186], [10.518, 4.663, 12.348], [5.41, 5.811, 7.577], [2.508, 6.942, 6.603], [5.044, 1.582, 12.018], [5.179, 2.894, 11.103], [7.781, 8.743, 9.207], [2.224, 7.022, 8.196], [3.272, 8.268, 6.111], [9.987, 6.098, 7.841], [8.67, 9.215, 6.402], [1.891, 0.118, 5.57], [8.47, 7.632, 10.223], [4.352, 3.371, 7.447], [7.458, 0.887, 12.474], [10.084, 5.055, 5.439], [0.534, 0.724, 6.274], [9.633, 4.227, 9.938], [1.067, 7.062, 5.892], [5.974, 2.193, 14.426], [6.015, 4.055, 11.898], [8.748, 9.251, 8.023], [8.274, 3.358, 5.03], [9.363, 3.619, 7.469], [5.638, 2.512, 8.036], [3.71, 3.527, 10.952], [8.01, 10.173, 11.596], [4.709, 6.354, 12.614], [10.239, 3.48, 11.246], [4.597, 10.316, 5.471], [0.81, 0.624, 7.903], [6.348, 6.304, 8.777], [2.504, 3.249, 9.91], [3.255, 7.122, 12.241], [2.168, 0.381, 8.793], [7.698, 5.417, 8.772], [9.556, 9.971, 11.384], [2.277, 4.698, 9.224], [0.867, 7.665, 17.811], [2.688, 3.506, 18.046], [6.502, 8.998, 17.866], [2.708, 1.027, 23.275], [2.818, 9.855, 19.439], [9.531, 8.822, 17.9], [4.457, 7.426, 23.707], [4.457, 10.233, 23.648], [7.956, 10.235, 23.655], [7.958, 2.176, 23.706], [4.457, 4.984, 23.653], [6.34, 1.468, 19.226], [7.949, 3.911, 20.1], [4.384, 5.979, 18.973], [9.697, 5.03, 21.699], [7.981, 9.316, 20.068], [9.706, 7.752, 21.891], [9.706, 1.03, 23.278], [6.206, 10.278, 21.694], [2.711, 8.387, 18.109], [9.655, 6.352, 17.393], [6.117, 9.98, 19.553], [0.928, 9.118, 19.98], [2.707, 6.278, 23.28], [0.78, 6.376, 19.569], [6.578, 4.013, 17.952], [9.696, 10.279, 21.693], [9.48, 1.588, 19.375], [7.955, 4.986, 23.661], [6.206, 5.03, 21.698], [6.208, 1.028, 23.279], [0.79, 2.765, 16.294], [6.159, 5.129, 19.56], [4.488, 8.955, 20.149], [4.457, 2.174, 23.705], [0.958, 3.614, 22.179], [0.801, 2.341, 18.322], [2.447, 5.13, 19.318], [2.705, 5.026, 21.697], [8.261, 4.546, 15.179], [4.459, 8.864, 22.176], [2.708, 2.499, 21.888], [6.207, 7.751, 21.894], [2.704, 10.274, 21.692], [2.553, 9.415, 14.727], [9.539, 5.262, 19.482], [0.955, 10.234, 23.645], [0.958, 7.426, 23.705], [6.361, 6.55, 16.382], [7.983, 1.331, 16.802], [0.958, 8.863, 22.175], [1.964, 5.933, 17.379], [7.957, 3.619, 22.182], [9.756, 10.12, 19.489], [7.959, 7.428, 23.708], [4.458, 3.615, 22.179], [0.891, 3.81, 19.954], [7.908, 2.464, 18.426], [0.959, 2.175, 23.704], [9.706, 6.28, 23.282], [6.21, 2.502, 21.893], [7.747, 6.381, 19.206], [7.851, 7.588, 17.317], [6.208, 6.279, 23.283], [9.707, 2.503, 21.891], [0.956, 4.984, 23.65], [0.989, 10.478, 13.912], [4.221, 2.231, 18.718], [2.41, 1.366, 19.298], [2.707, 7.748, 21.89], [4.56, 3.68, 20.073], [7.957, 8.868, 22.179], [5.685, 10.175, 13.895], [1.135, 8.532, 15.908], [7.643, 8.759, 12.451], [3.01, 2.955, 15.497], [5.62, 0.265, 16.234], [6.171, 7.887, 14.314], [0.711, 0.612, 11.834], [11.001, 0.378, 17.828], [4.413, 10.69, 18.384], [9.804, 7.14, 12.516], [6.286, 4.073, 15.743], [4.238, 4.916, 15.499], [10.051, 4.655, 16.041], [4.056, 6.712, 16.873], [8.028, 8.65, 15.578], [3.31, 0.592, 15.394], [4.252, 8.434, 15.538], [9.596, 3.8, 18.033], [9.836, 10.329, 15.836], [9.636, 2.199, 11.902]]}, "run_times": ["melt and quench of 2 cells with the learned potential PET-MAD, 64 runs (164 atoms): 2,555 to 6,030 s each on 4 vCPUs (AMD EPYC, Intel Xeon).", "r²SCAN relaxation, 128 runs (164 atoms): 91 to 1,056 s each on 16 vCPUs (AMD EPYC, Intel Xeon).", "HSE06 single point, 4 runs (164 atoms): 394 to 1,043 s each on 16 vCPUs (AMD EPYC, Intel Xeon)."]}